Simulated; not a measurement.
{"formula": "SrCa2YS4", "space_group": "P2/m", "property": "electric field gradients and quadrupole couplings", "method": {"name": "r²SCAN", "program": "dft", "known_error": "In our tests on 74 crystals, 83 quadrupole couplings of various elements lay typically 10% from the measured ones, and within 25% four times in five, though small ones can be far off."}, "notes": ["The gradients are for atoms at rest. Vzz is the tensor's principal value of largest size. A coupling is the size of eQVzz/h, for the isotope's tabulated quadrupole moment Q (Stone, IAEA, INDC(NDS)-0833, 2021). A site's number counts its element's sites in the structure's order."], "caution": "Some of these results are doubtful; see the notes after them.", "structure": {"cell": {"a": 6.992, "b": 4.033, "c": 7.036, "beta": 109.28}, "sites": [["Sr", "1a", 0, 0, 0], ["Ca", "1e", 0.5, 0.5, 0], ["Ca", "1g", 0.5, 0, 0.5], ["Y", "1f", 0, 0.5, 0.5], ["S", "2m", 0.2486, 0, 0.7392], ["S", "2n", 0.2554, 0.5, 0.2639]], "relaxed_in": "r²SCAN", "starting_structure": "a calculated one from the Alexandria database"}, "values": {"sites": {"Sr": {"Vzz_1e21_V_per_m2": -1.08, "asymmetry": 0.07, "isotope": "87Sr", "quadrupole_coupling_size_MHz": 7.98, "highest_NQR_line_MHz": 1.33}, "Ca1": {"Vzz_1e21_V_per_m2": -0.32, "asymmetry": 0.34, "isotope": "43Ca", "quadrupole_coupling_size_MHz": 0.316, "highest_NQR_line_MHz": 0.067}, "Ca2": {"Vzz_1e21_V_per_m2": 0.29, "asymmetry": 0.86, "isotope": "43Ca", "quadrupole_coupling_size_MHz": 0.285, "highest_NQR_line_MHz": 0.056}, "Y": {"Vzz_1e21_V_per_m2": -0.7, "asymmetry": 0.43}, "S1": {"Vzz_1e21_V_per_m2": -2.15, "asymmetry": 0.01, "Vzz_axis": "along its bonds to Ca and Sr", "isotope": "33S", "quadrupole_coupling_size_MHz": 3.61, "highest_NQR_line_MHz": 1.8}, "S2": {"Vzz_1e21_V_per_m2": 2.2, "asymmetry": 0.01, "Vzz_axis": "along its bonds to Ca and Y", "isotope": "33S", "quadrupole_coupling_size_MHz": 3.69, "highest_NQR_line_MHz": 1.85}}}, "ground_state": {"method": "r²SCAN", "program": "dft", "energy_above_hull_meV_per_atom": 40, "magnetic_order": "none"}, "notes_on_the_results": {"notes": ["By Löwdin's projections, S1's p orbital along the axis of Vzz holds 1.64 electrons, and the two across it 1.61 each on average; S2's p orbital along the axis of Vzz holds 1.60 electrons, and the two across it 1.64 each on average. These counts move charge from anions to cations, so they compare only between sites with like neighbours, and to about 0.03 electron. In our tests an imbalance of under 0.2 electron followed the gradient poorly.", "At Sr, Ca1, Ca2 and Y, a coarser mesh of k-points may change the gradient by up to a quarter, or by 0.04 × 10²¹ V/m² where it is small.", "Where the asymmetry is near 1, Vzz's sign and axis say little."]}, "run_times": {"this_property": ["r²SCAN single point with electric field gradients, 2 runs (8 atoms): 12 s (960 k-points) and 18 s (2,000 k-points) on 16 vCPUs (AMD EPYC).", "r²SCAN single point (8 atoms, 432 k-points): 8 s on 16 vCPUs (AMD EPYC).", "Together these used 10 vCPU-minutes."]}}